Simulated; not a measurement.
{"formula": "Y3NiPt2Zn3", "space_group": "P-62m", "property": "surface energy and work function", "of": {"face": "(0 0 0 1)", "terminations": ["Pt2Zn3, with Y3Ni at 1.91 Å beneath it as cut", "Y3Ni, with Pt2Zn3 at 1.91 Å beneath it as cut"]}, "method": {"name": "r²SCAN on a slab", "program": "dft", "known_error": "In our r²SCAN tests, work functions were 0.2 eV too low on average and up to 0.7 (37 faces of 16 crystals), and five elements' mean surface energies within 21% of measurement; compounds' are untested."}, "notes": ["The slab has no spin, so any moment that Ni would take up at the face is left out.", "The surface stress is rough: in our test on one face of a metal, it went from 0.8 to 1.9 N/m with the mesh and the thickness.", "The cut breaks 20.3 Y–Zn (3.15 to 3.24 Å), 13.5 Y–Pt (2.90 Å) and 6.8 Ni–Zn (2.53 Å) bonds per nm², for the two new faces together.", "The slab's two sides differ, so its energy and stress are their means, and any pair of numbers is in the order of the terminations.", "The slab is bare and stoichiometric. A learned potential (PET-OMat) chose its cut and starting positions, from which r²SCAN relaxed it, with its middle held. A reconstruction may have been missed, and no other thickness was tried.", "The values leave out spin–orbit coupling."], "structure": {"cell": {"a": 7.157, "c": 3.826}, "sites": [["Y", "3f", 0.4032, 0, 0], ["Ni", "1a", 0, 0, 0], ["Pt", "2d", "1/3", "2/3", 0.5], ["Zn", "3g", 0.7684, 0, 0.5]], "relaxed_in": "r²SCAN", "starting_structure": "a guess, made by putting other elements into another crystal's structure, and relaxing or resizing it with learned potentials", "slab": {"atoms": 27, "thickness_A": 11.5, "surface_cell": {"a": 7.16, "b": 7.16, "gamma": 120.0}}}, "values": {"mean_surface_energy_J_per_m2": 1.43, "work_function_eV": [4.14, 3.14], "mean_tensile_surface_stress_averaged_over_directions_N_per_m": 0.6, "outer_atoms_move_out_from_slab_middle_A": [{"Pt": -0.08, "Zn": -0.12}, {"Y": -0.1, "Ni": -0.37}]}, "ground_state": {"method": "r²SCAN", "program": "dft", "energy_above_hull_meV_per_atom": 0, "magnetic_order": "none"}, "run_times": {"this_property": ["The learned potential PET-OMat, first guess at the structure, which DFT may not use (9 atoms): 9 s on 4 vCPUs (AMD EPYC).", "The learned potential PET-OMat, screening and relaxations of candidate slabs, 3 runs (at most 112 atoms): from 29 s (1 face) to 4.0 min (10 faces) on 16 vCPUs (AMD EPYC), summing to 5.4 min.", "r²SCAN relaxation in a fixed cell, 4 runs (cell with vacuum): from 50 s (27 atoms, 36 k-points, 5 steps) to 1.9 min (54 atoms, 30 k-points, 5 steps) on 16 vCPUs (Intel Xeon), summing to 6.0 min.", "r²SCAN single point, 5 runs: from 36 s (27 atoms, 64 k-points, cell with vacuum) to 4.1 min (54 atoms, 60 k-points, cell with vacuum) on 16 vCPUs, summing to 8.9 min.", "r²SCAN single point, 3 runs (9 atoms): from 45 s (1,088 k-points) to 2.8 min (1,320 k-points) on 4 vCPUs (Intel Xeon), summing to 5.8 min.", "Together these used 5.8 vCPU-hours.", "These runs were for 4 cuts of its faces together."]}}